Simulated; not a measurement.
{"formula": "Hf2ZrPt4Sb4", "space_group": "I-42m", "property": "point defect", "of": {"defect": "O on Sb's site", "site": ["Sb", "4c", 0, 0.5, 0]}, "method": {"name": "r²SCAN supercell at one k-point, searched from several starting structures in PBEsol, corrected for its size, and set against HSE06's band edges", "program": "VASP 6.6.1, with our DFT code for the band edges and the permittivity, and pydefect 0.10.1 for the correction"}, "notes": ["This method has missed carriers that trap themselves on low-spin Co in its oxides, so it may miss one on Pt here, and a level near a band edge may in truth be deeper.", "O₂ is taken as no richer than at 1000 K and 1 bar, and all else is at 0 K.", "The remaining notes are on the crystal's structure and ground state.", "The gap in r²SCAN is typically 20 to 30% too narrow, by our tests.", "With spin–orbit coupling a gap in r²SCAN is usually too narrow, so it needn't be nearer the real one than the gap without."], "caution": "Some of these results are doubtful; see the notes after them.", "structure": {"cell": {"a": 6.371, "c": 12.482}, "sites": [["Hf", "4d", 0, 0.5, 0.25], ["Zr", "2a", 0, 0, 0], ["Pt", "8i", 0.2358, 0.2358, 0.1321], ["Sb", "4c", 0, 0.5, 0], ["Sb", "4e", 0, 0, 0.2662]], "relaxed_in": "r²SCAN", "starting_structure": "a calculated one from the Open Quantum Materials Database"}, "values": {"host_band_gap_eV": 1.47, "stable_charges": [0, -1, -2], "further_charges_may_be_stable": true, "transition_levels": [{"charges": "0/-1", "above_valence_band_eV": 0.68, "below_conduction_band_eV": 0.79}, {"charges": "-1/-2", "above_valence_band_eV": 1.11, "below_conduction_band_eV": 0.35}], "formation_energy_with_fermi_level_at_valence_band_top_eV": {"+1": 5.41, "0": 5.38, "-1": 6.06, "-2": 7.17}, "formation_energy_with_fermi_level_in_mid_gap_eV": 5.33, "growth_for_these_energies": {"favours_the_defect": "most", "chemical_potentials_from_elements_at_0_K_eV": {"O": -4.77, "Sb": -0.34}, "in_equilibrium_with": ["solid Hf₃Pt₄Sb₄ from OQMD", "solid HfO₂ from the Materials Project", "solid HfPt₃ from the Materials Project", "solid PtSb₂ from the Materials Project"]}, "unpaired_electrons": {"0": 1, "-1": 0, "-2": 1}, "capture_of_a_carrier": {"charge_before": 0, "captures": "electron", "zero_phonon_line_eV": 0.79, "relaxation_energy_eV": 0.05, "mean_phonon_energy_meV": null, "huang_rhys_factor": null, "classical_barrier_to_nonradiative_capture_eV": null, "emission_peak_if_radiative_eV": 0.74, "emission_width_at_300_K_eV": 0.11}}, "ground_state": {"method": "r²SCAN", "program": "our DFT code", "energy_above_hull_meV_per_atom": 0, "magnetic_order": "none"}, "notes_on_the_results": {"notes": ["Charges from +1 to −3 were calculated, in a supercell of 55 atoms whose images lie 11.8 Å apart. There, at one mean-value k-point, away from Γ, VASP relaxed 22 defect structures with PBEsol, and then, with r²SCAN, the best at each charge that the defect held. A relaxation stops, often at its first step in the second functional, once it is predicted to gain under 4 meV more in the first or 8 meV in the second, and that gain is counted. One that runs out of steps may have up to 50 meV left. The size correction (after Kumagai and Oba) uses a static permittivity of 17.8 to 18.4 by axis. Of two sites it is on the one that is lowest at a charge of +1, by 1.14 eV in PBEsol. Its other charges were started only there, and on another site its levels may differ.", "Aligned by the mean electrostatic potential, HSE06's valence-band top lies 0.17 eV below r²SCAN's, and its conduction-band bottom 0.03 eV above r²SCAN's, whose gap is 1.27 eV with the supercell's settings. These values leave out spin–orbit coupling, which narrows the ground state's gap by 0.15 eV. Unless it is said below, a deep level stays put while those edges move, so its depth changes by that edge's shift.", "No positive state was found to be stable in the gap (though the crossing (+1/0) lies only 0.03 eV inside the valence band).", "At a charge of 0, with one unpaired electron and 55% of the atoms' spin on two Hf, one Zr and one Pt, it has 1 Hf at 2.04 Å, 1 Zr at 2.12 Å and 1 Pt at 2.30 Å, where Sb had 4 Pt at 2.79 Å, 2 Hf at 3.12 Å and 2 Zr at 3.19 Å (of which 1 Hf is now 4.30 Å away, 1 Zr is now 4.42 Å away and 3 Pt are now 3.11 to 4.24 Å away), and lies 1.5 Å off the site. At a charge of −1, it has 1 Hf at 2.01 Å, 1 Zr at 2.11 Å and 1 Pt at 2.31 Å, where Sb had 4 Pt at 2.79 Å, 2 Hf at 3.12 Å and 2 Zr at 3.19 Å (of which 1 Hf is now 4.34 Å away, 1 Zr is now 4.46 Å away and 3 Pt are now 3.14 to 4.29 Å away), and lies 1.5 Å off the site. At a charge of −2, with one unpaired electron and 59% of the atoms' spin on one Pt, two Hf and one Zr, it has 1 Hf at 1.99 Å, 1 Zr at 2.07 Å and 1 Pt at 2.30 Å, where Sb had 4 Pt at 2.79 Å, 2 Hf at 3.12 Å and 2 Zr at 3.19 Å (of which 1 Hf is now 4.35 Å away, 1 Zr is now 4.35 Å away and 3 Pt are now 3.16 to 4.26 Å away), and lies 1.5 Å off the site.", "At a charge of 0 the defect can capture an electron from the conduction-band bottom, which frees 0.79 eV. The atoms then move, by 0.9 amu^½ Å in mass-weighted distance, and give 0.05 eV to phonons, so the emission peaks at 0.74 eV. They relax too little within the cell for the phonons' energy to be told from noise, but by a classical estimate the band is 0.11 eV wide at half its height at 300 K. As it came, that energy is 27 meV, for a Huang–Rhys factor of 1.7, which is only for information. The two states' parabolas cross 3.0 eV up, which is the classical barrier to capture without light. Any error in HSE06's gap passes into these energies. With so little relaxation the barrier can't be told from noise either. In our tests in GaN, this method's emission peaks were 0.15 to 0.9 eV too low.", "These further numbers aren't settled. A state at a charge of −3 isn't counted, since a carrier is too loosely held for this method to be trusted on its energy. If it is counted, then by r²SCAN's own states, at +1, 0, −1, −2 and −3, (−2/−3) lies 0.03 eV below the conduction-band bottom. A carrier in a wide orbital is counted from its band edge there, and moves with it from r²SCAN to HSE06. The energy of so spread an electron depends on the cell. At its one k-point, the perfect crystal's lowest empty level lies 0.14 eV above the conduction-band bottom.", "The charge +1 would be stable if its energy weren't taken to move with the valence-band top from r²SCAN to HSE06. In our runs HSE06 gave about two thirds of such defects a positive charge, so any level near that band may be wrong, and +1 may be stable.", "At a charge of +1, where it isn't stable, the last carriers may be the band's own, which only so small a cell holds near the defect. Only the nearest neighbours are listed, so longer bonds may be left out."], "on_the_method": {"known_error": "Twenty donors' levels were 0.15 eV from measured ones on average, but the seven deeper than 0.1 eV were 0.4 off and the worst 1.4; formation energies were 0.5 eV off for Schottky and Frenkel pairs, nearly all in halides, and a like calculation of neutral oxygen vacancies was 0.8 eV off."}}, "run_times": {"this_property": ["Our DFT code, r²SCAN single point (11 atoms, 36 k-points): 18 s on 4 vCPUs (Intel Xeon).", "Our DFT code, HSE06 single point with band energies (11 atoms, 75 k-points, bands at 5 k-points): 4.5 min on 16 vCPUs (Intel Xeon).", "Our DFT code, r²SCAN single point with band energies (11 atoms, 75 k-points, bands at 4 k-points): 11 s on 4 vCPUs (Intel Xeon).", "Our DFT code, r²SCAN DFPT Γ-point phonons, permittivity and Born charges with their ground state (11 atoms, 75 k-points, further k-points of its own for the field's response): 86 s on 16 vCPUs (AMD EPYC).", "pydefect, finite-size charge corrections, 29 runs: 1 to 3 s each on 4 vCPUs (AMD EPYC), summing to 60 s.", "Its runs, timed or not, include those on the perfect crystal, and any on an element, but not those behind its hull of competing phases."]}}